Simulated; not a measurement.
{"what": "the Si 2p and N 1s XPS lines at a defect", "defect": "a dangling bond on Si, backed by three N", "place": "6.8 Å into the amorphous Si₃N₄ from interface 1, Si₃N₄ under SiO₂", "stack": "SiO₂ on Si₃N₄", "series": ["XPS lines: the dangling bonds of one stack, in a stack of SiO₂ on Si₃N₄"], "model": "The clean cell has 264 atoms and is 11.3 × 11.3 Å in the plane. It repeats 14 Å of amorphous Si₃N₄ and 12 Å of amorphous SiO₂, with no vacuum. The two glasses are one small, fully bonded network, of about 2.8 g/cm³ in the nitride and 2.3 in the oxide. 7% of the nitride's atoms are H, which its band edges and permittivity leave out. The cell is one of 48 networks that were annealed by switching bonds under a model of springs, with 11 H atoms on chosen sorts of site. The learned potential PET-MAD relaxed the lowest, and r²SCAN chose among eight for a low energy, a clean gap and a usual density. The cell was aged until 47 anneals and pushes with PET-MAD proposed nothing that r²SCAN put 0.01 eV lower. r²SCAN then relaxed its atoms and its period. A real interface has many local structures, and this is only one.", "method": "XPS binding energies by ΔSCF in VASP 6.6.1, with plane waves to 420 eV and PAW potentials, in the screened hybrid HSE06, the meta-GGA r²SCAN and the GGA PBEsol, each self-consistent. A binding energy is the total energy with one core electron taken from one atom, less the ground state's, with the atoms held. The valence electrons relax about the hole. The hole is spherical and has no spin, and the other core electrons are frozen, so there are no multiplets, spin–orbit splittings, satellites or widths. The structures were relaxed beforehand in our DFT code's HSE06. The runs have the one k-point (¼, ¼, ¼). The electron leaves the cell, and the hole's periodic images are removed by this study's own solution of Komsa and Pasquarello's model, with the layers' calculated optical permittivities. That leaves a lone hole at its nearest interface, with the thick layer on each side going on for ever, and with any layer of under 8.5 Å between them as it is. No layer has free carriers. The defect has the lowest form that a search found near its site, from starts that were built by rule or proposed by learned potentials. It's named as it was built, and its bonds show what it became. Only a few of the added and near atoms have a hole. Most near ones were picked for a bond to an added atom or for the largest change of their potential in our DFT code, so they aren't typical. Each charge has the spin that a search for lower electronic states found in our DFT code, and keeps it with the hole. Of the charges that stayed at the defect, those given are up to three that HSE06 has lowest as the Fermi level crosses the gap of amorphous Si₃N₄, with the one at its top, and the neutral one of a bare O vacancy. None under −4 was tried, and those over +4 only for some impurities and added protons. The defect's own images are removed by that model too, with static permittivities, and its cell is lined up with the clean stack at the far atoms. The PAW files are H, N, O and Si_GW. VASP's warning from BRMIX comes once, as a charged cell's run starts from neutral atoms' densities, and is harmless there. Where mixing didn't settle, a run went on by direct minimisation, and any error from FEXCP is that first try's.", "known_errors": "Against measurements, this study's HSE06 values (r²SCAN's at metals) were off on average by 0.32 eV (28.4%) in 55 shifts of atoms at interfaces or defects (with the right sign in 50 of the 51 of 0.3 eV or more), 0.33 eV (12.1%) in 16 shifts between layers (with the right sign in 16 of the 16 of 0.3 eV or more) and 0.42 eV (42% of a typical shift of 1 eV) in 38 lines counted from another element's or from a metal's Fermi level. Our marks are 25% with nine right signs in ten for each of the first two groups, and 0.5 eV for the third. By those, the first misses. Without GeO₂'s values, whose miss led us to change Ge's PAW file, the first group was 0.29 eV (26.6%) off, and the first misses. 49 more measured values have no calculated one. A measured peak's assignment to a bonding is itself often inferred, and some were measured on another shell, as Ga's and Ge's 3d. Of the shifts in the first two groups, Si's 36 were 0.20 eV (10.8%) off. As a test of the frozen core, HSE06's shifts between gas molecules were set against all-electron ΔSCF in PySCF: Si 2p was, on average over 5 shifts, 0.26 eV (12%) too large; N 1s was, on average over 5 shifts, 0.07 eV (2%) off. In r²SCAN, a cell of twice the area moved six shifts in three clean stacks by up to 0.04 eV (4% of a shift of 1 eV), and a 4 × 4 mesh of k-points by up to 0.01. A shift between two layers includes this model's interface dipole. Its error can only be judged from the band offsets, which have the functional's own error too. In our DFT code's HSE06 its barrier for holes from amorphous Si₃N₄ into amorphous SiO₂, as a mean over its interfaces, is 0.28 eV (11%) under one laboratory's measurement. Over this study's defects the size checks average 0.02, 0.03 and 0.07 eV at charges 0, ±1 and ±2 (about 9, 3 and 6% of the initial-state changes), though far-reaching forms have none. At ±3 and ±4, where few have one, the correction for the defect's images averages 0.4 eV (25%). No higher charge has one, so those are the least sure. ", "conventions": "A shift is positive where the binding energy is higher, and counts from a layer's mean line in the clean stack: Si 2p and N 1s from that of the amorphous Si₃N₄. A mean line is that of the layer's regular inner atoms, with their mean initial state and the mean screening of up to three of them. A shift's initial-state part is that of the core's Kohn–Sham level in the ground state, and its final-state part is the rest, which comes from how the hole is screened. Each binding energy is calculated as a difference from the same line in a gas, and put on an absolute scale by the measured Si 2p at 107.3 eV in SiH₄ (as given in Ozaki, arXiv:1607.05544, 2016) and N 1s at 405.56 eV in NH₃ (as given in Huang, J. Chem. Theory Comput., 20, 7990, 2024). A shift uses no measured value. The valence edge of amorphous Si₃N₄ is its bulk's, at the layer's middle in the clean stack, in each functional's own bands, and a crystal's includes spin–orbit coupling. Its distance from this cell's last filled level is our DFT code's, with r²SCAN's for PBEsol. A measurement from the Fermi level is higher by that level's height over the edge. An IAO charge is an atom's charge in our DFT code's intrinsic atomic orbitals, in HSE06, without the hole. Atoms keep their numbers in the clean stack. A depth counts from the plane that divides two layers, which an interface's own atoms can lie on either side of. Both interfaces are Si₃N₄ under SiO₂. Added atoms follow the last. A change is an atom's binding energy with the defect, less its own in the clean stack. Places in Å count from the defect's centre, with z across the layers. A size check is what a cell of twice the area, relaxed again, would add to a line's initial-state part, going by the potential at that atom in our DFT code's HSE06. The values don't include it.", "mean_lines_of_the_clean_stack": [{"line": "Si 2p", "layer": "amorphous Si₃N₄", "inner_atoms": 32, "of_which_a_hole_counts_in_the_mean": 3, "shift_eV": "the zero", "Si 2p binding energy from the valence edge of amorphous Si₃N₄, eV": {"HSE06": 100.42, "r²SCAN": 100.98, "PBEsol": 101.09}, "standard_deviation_of_their_initial_state_shifts_in_PBEsol_eV": 0.3, "slope_of_the_layer's_initial_state_shifts_along_z_in_PBEsol_eV_per_nm": 0.0, "part of the line that is screening by the other layers, in the continuum model, eV": 0.04}, {"line": "N 1s", "layer": "amorphous Si₃N₄", "inner_atoms": 42, "of_which_a_hole_counts_in_the_mean": 3, "shift_eV": "the zero", "N 1s binding energy from the valence edge of amorphous Si₃N₄, eV": {"HSE06": 395.91, "r²SCAN": 396.47, "PBEsol": 396.85}, "standard_deviation_of_their_initial_state_shifts_in_PBEsol_eV": 0.38, "slope_of_the_layer's_initial_state_shifts_along_z_in_PBEsol_eV_per_nm": 0.0, "part of the line that is screening by the other layers, in the continuum model, eV": 0.05}, {"line": "Si 2p", "layer": "amorphous SiO₂", "inner_atoms": 17, "of_which_a_hole_counts_in_the_mean": 3, "shift_eV": {"HSE06": 1.57, "r²SCAN": 1.61, "PBEsol": 1.51}, "Si 2p binding energy from the valence edge of amorphous Si₃N₄, eV": {"HSE06": 101.99, "r²SCAN": 102.59, "PBEsol": 102.6}, "standard_deviation_of_their_initial_state_shifts_in_PBEsol_eV": 0.21, "slope_of_the_layer's_initial_state_shifts_along_z_in_PBEsol_eV_per_nm": 0.02, "part of the line that is screening by the other layers, in the continuum model, eV": -0.1}], "the_same_atoms_in_the_clean_stack": [{"atom": "Si90", "place": "6.8 Å into the amorphous Si₃N₄ from interface 1", "bonds_angstrom": {"H91": 1.46, "N16": 1.724, "N52": 1.729, "N7": 1.751}, "iao_charge": 1.25, "Si 2p shift, eV": {"HSE06": -0.55, "r²SCAN": -0.54, "PBEsol": -0.52}, "parts_of_PBEsol's_shift_eV": {"initial_state": -0.55, "final_state": 0.03}}, {"atom": "N39", "place": "5.6 Å into the amorphous Si₃N₄ from interface 1", "bonds_angstrom": {"Si173": 1.697, "Si139": 1.712, "Si115": 1.722}, "bond_angles_degrees": [88, 119, 127], "iao_charge": -1.1, "N 1s shift, eV": {"HSE06": -0.13, "r²SCAN": -0.13, "PBEsol": -0.13}, "parts_of_PBEsol's_shift_eV": {"initial_state": -0.23, "final_state": 0.1}}, {"atom": "N7", "place": "5.1 Å into the amorphous Si₃N₄ from interface 1", "bonds_angstrom": {"Si90": 1.751, "Si174": 1.752, "Si173": 1.783}, "bond_angles_degrees": [101, 115, 126], "iao_charge": -1.11, "N 1s shift, eV": {"HSE06": 0.25, "r²SCAN": 0.24, "PBEsol": 0.22}, "parts_of_PBEsol's_shift_eV": {"initial_state": 0.28, "final_state": -0.06}}], "with_the_defect": [{"charge": "+1", "net_spin_moment_mu_B": 0, "Fermi levels at which our DFT code's HSE06 has it lowest of the charges that stayed at the defect, in eV over the valence edge of amorphous Si₃N₄ where that layer comes nearest, in a gap of 4.44 eV": [0.0, 3.45], "place": "6.4 Å into the amorphous Si₃N₄ from interface 1", "new_bonds_angstrom": {"N39–Si90": 1.82}, "atoms_with_a_hole": [{"atom": "Si90", "which": "0.0 Å from the defect's centre", "place": "6.4 Å into the amorphous Si₃N₄ from interface 1", "bonds_angstrom": {"N16": 1.683, "N52": 1.692, "N7": 1.714, "N39": 1.821}, "iao_charge": 1.48, "Si 2p shift, eV": {"HSE06": 0.87, "r²SCAN": 0.86, "PBEsol": 0.8}, "parts_of_PBEsol's_shift_eV": {"initial_state": 0.81, "final_state": -0.01}, "change_eV": {"HSE06": 1.43, "r²SCAN": 1.4, "PBEsol": 1.33}, "parts_of_PBEsol's_change_eV": {"initial_state": 1.36, "final_state": -0.03}, "size_check_eV": 0.0}, {"atom": "N39", "which": "1.8 Å from the defect's centre", "place": "5.6 Å into the amorphous Si₃N₄ from interface 1", "bonds_angstrom": {"Si139": 1.79, "Si173": 1.804, "Si90": 1.821, "Si115": 1.829}, "iao_charge": -1.04, "N 1s shift, eV": {"HSE06": 1.99, "r²SCAN": 1.96, "PBEsol": 1.85}, "parts_of_PBEsol's_shift_eV": {"initial_state": 1.86, "final_state": -0.01}, "change_eV": {"HSE06": 2.12, "r²SCAN": 2.09, "PBEsol": 1.97}, "parts_of_PBEsol's_change_eV": {"initial_state": 2.09, "final_state": -0.12}, "size_check_eV": 0.02}, {"atom": "N7", "which": "1.7 Å from the defect's centre", "place": "5.0 Å into the amorphous Si₃N₄ from interface 1", "bonds_angstrom": {"Si90": 1.714, "Si174": 1.765, "Si173": 1.766}, "bond_angles_degrees": [92, 114, 129], "iao_charge": -1.1, "N 1s shift, eV": {"HSE06": 1.11, "r²SCAN": 1.08, "PBEsol": 1.02}, "parts_of_PBEsol's_shift_eV": {"initial_state": 1.04, "final_state": -0.02}, "change_eV": {"HSE06": 0.86, "r²SCAN": 0.84, "PBEsol": 0.8}, "parts_of_PBEsol's_change_eV": {"initial_state": 0.76, "final_state": 0.04}, "size_check_eV": 0.0}], "near_atoms_angstrom": {"Si90": [0.0, 0.0, 0.0], "N16": [-0.32, -1.24, -1.1], "N52": [0.7, 1.43, -0.58], "N7": [0.72, -0.55, 1.46], "N39": [-1.63, 0.1, 0.81], "Si173": [-0.82, -0.47, 2.31], "Si136": [-1.48, -0.72, -2.31], "Si186": [0.17, 1.74, -2.25], "Si96": [1.3, 2.47, 0.78], "Si134": [0.02, -2.86, -0.54], "Si174": [2.25, 0.24, 1.83], "N13": [-1.4, 1.01, -2.43], "Si115": [-3.01, -0.82, 0.02], "Si139": [-2.83, 1.4, 1.09], "N5": [-0.13, 2.97, 1.58], "N49": [1.71, 1.73, 2.36], "N31": [3.37, 0.72, 0.5]}, "PBEsol's initial-state changes of the near atoms' lines, with no hole, eV": {"Si90 2p": 1.36, "N16 1s": 0.71, "N52 1s": 0.88, "N7 1s": 0.76, "N39 1s": 2.09, "Si173 2p": 0.93, "Si136 2p": 0.54, "Si186 2p": 0.62, "Si96 2p": 0.5, "Si134 2p": 0.55, "Si174 2p": 0.63, "N13 1s": 0.59, "Si115 2p": 1.01, "Si139 2p": 0.96, "N5 1s": 0.54, "N49 1s": 0.54, "N31 1s": 0.5}}, {"charge": "−1", "net_spin_moment_mu_B": 0, "Fermi levels at which our DFT code's HSE06 has it lowest of the charges that stayed at the defect, in eV over the valence edge of amorphous Si₃N₄ where that layer comes nearest, in a gap of 4.44 eV": [3.46, 4.44], "place": "6.9 Å into the amorphous Si₃N₄ from interface 2", "atoms_with_a_hole": [{"atom": "Si90", "which": "0.0 Å from the defect's centre", "place": "6.9 Å into the amorphous Si₃N₄ from interface 2", "bonds_angstrom": {"N16": 1.832, "N52": 1.851, "N7": 1.909}, "bond_angles_degrees": [97, 98, 105], "iao_charge": 0.62, "Si 2p shift, eV": {"HSE06": -2.49, "r²SCAN": -2.5, "PBEsol": -2.21}, "parts_of_PBEsol's_shift_eV": {"initial_state": -1.79, "final_state": -0.42}, "change_eV": {"HSE06": -1.94, "r²SCAN": -1.96, "PBEsol": -1.69}, "parts_of_PBEsol's_change_eV": {"initial_state": -1.24, "final_state": -0.45}, "size_check_eV": 0.02}, {"atom": "N39", "which": "3.3 Å from the defect's centre", "place": "5.6 Å into the amorphous Si₃N₄ from interface 1", "bonds_angstrom": {"Si173": 1.695, "Si139": 1.702, "Si115": 1.712}, "bond_angles_degrees": [89, 120, 127], "iao_charge": -1.09, "N 1s shift, eV": {"HSE06": -0.77, "r²SCAN": -0.76, "PBEsol": -0.72}, "parts_of_PBEsol's_shift_eV": {"initial_state": -0.84, "final_state": 0.12}, "change_eV": {"HSE06": -0.64, "r²SCAN": -0.63, "PBEsol": -0.59}, "parts_of_PBEsol's_change_eV": {"initial_state": -0.6, "final_state": 0.01}, "size_check_eV": 0.02}, {"atom": "N7", "which": "1.9 Å from the defect's centre", "place": "5.0 Å into the amorphous Si₃N₄ from interface 1", "bonds_angstrom": {"Si174": 1.72, "Si173": 1.732, "Si90": 1.909}, "bond_angles_degrees": [94, 124, 128], "iao_charge": -1.1, "N 1s shift, eV": {"HSE06": -1.21, "r²SCAN": -1.18, "PBEsol": -1.1}, "parts_of_PBEsol's_shift_eV": {"initial_state": -0.78, "final_state": -0.32}, "change_eV": {"HSE06": -1.46, "r²SCAN": -1.42, "PBEsol": -1.32}, "parts_of_PBEsol's_change_eV": {"initial_state": -1.06, "final_state": -0.26}, "size_check_eV": 0.01}], "near_atoms_angstrom": {"Si90": [0.0, 0.0, 0.0], "N16": [-1.49, -0.86, -0.62], "N52": [-0.36, 1.81, -0.18], "N7": [-0.4, -0.17, 1.86], "Si174": [1.03, 0.65, 2.35], "N31": [2.21, 1.21, 1.08], "Si134": [-1.25, -2.46, -0.07], "N65": [0.44, -2.78, -0.33], "Si186": [-1.05, 2.13, -1.72], "Si96": [0.09, 2.81, 1.2], "Si136": [-2.67, -0.29, -1.73], "Si173": [-1.99, -0.03, 2.53], "N39": [-2.98, 0.51, 1.27], "Si185": [3.33, -0.11, 0.84], "Si163": [1.71, -2.85, 0.95], "N13": [-2.62, 1.43, -1.96], "N14": [-0.28, 1.56, -3.23]}, "PBEsol's initial-state changes of the near atoms' lines, with no hole, eV": {"Si90 2p": -1.24, "N16 1s": -0.76, "N52 1s": -0.81, "N7 1s": -1.06, "Si174 2p": -0.67, "N31 1s": -0.63, "Si134 2p": -0.59, "N65 1s": -0.51, "Si186 2p": -0.56, "Si96 2p": -0.67, "Si136 2p": -0.53, "Si173 2p": -0.81, "N39 1s": -0.6, "Si185 2p": -0.39, "Si163 2p": -0.41, "N13 1s": -0.48, "N14 1s": -0.43}}], "agreement_of_the_functionals_on_the_changes": {"margin": 0.1, "all methods": {"on_each_atom's_sign": {"agree": 6, "disagree": 0}, "on_each_pair's_order": {"agree": 15, "disagree": 0}}, "r²SCAN against HSE06": {"on_each_atom's_sign": {"agree": 6, "disagree": 0}, "on_each_pair's_order": {"agree": 15, "disagree": 0}, "mean_difference": -0.00833, "mean_absolute_difference_as_percent_of_the_mean_size": 1.8, "mean_absolute_difference_in_changes_between_atoms_as_percent_of_their_mean_size": 1.5}, "PBEsol against HSE06": {"on_each_atom's_sign": {"agree": 6, "disagree": 0}, "on_each_pair's_order": {"agree": 15, "disagree": 0}, "mean_difference": 0.0217, "mean_absolute_difference_as_percent_of_the_mean_size": 8.9, "mean_absolute_difference_in_changes_between_atoms_as_percent_of_their_mean_size": 9.3}}, "median minutes for one hole on 32 CPUs, with each functional starting from the last one's orbitals": {"PBEsol": 3.3, "r²SCAN": 4.0, "HSE06": 16.7}, "run_times": ["single points of the ground state in VASP, in PBEsol, then r²SCAN, then HSE06, 3 runs (263 to 264 atoms): 2,392 to 3,114 s each on 32 vCPUs (AMD EPYC, Intel Xeon).", "single points with a core hole in VASP, in PBEsol, then r²SCAN, then HSE06, 18 runs (263 to 264 atoms): 1,031 to 1,923 s each on 32 vCPUs (AMD EPYC, Intel Xeon)."]}